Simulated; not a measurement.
{"formula": "MgFe2O4", "space_group": "Imma", "property": "the elastic constants, and the bulk, shear and Young's moduli", "method": {"name": "small strains, starting from the crystal as relaxed in r²SCAN+rVV10", "program": "our DFT code", "run_in": "r²SCAN+rVV10", "as_run": ["Our DFT code strained the relaxed crystal, in r²SCAN+rVV10."], "by_quantity": ["elastic constant C₁₁, elastic constant C₁₂, elastic constant C₁₃, elastic constant C₃₃, elastic constant C₄₄, elastic constant C₆₆: r²SCAN+rVV10; in the model cell's axes, which needn't be the real crystal's"], "in_general": "The cell is strained slightly along each independent direction, its atoms are relaxed, and the elastic constants are read from the stresses, in the ground state's own method and magnetic order. The moduli are Hill's means for a dense polycrystal at 0 K. They say how a perfect crystal gives at first, and nothing of when it yields or breaks. Our DFT code, VASP or ABINIT gives the forces and stresses, and our own scripts fit the constants to them. Outside our DFT code they also relax the atoms, and they correct VASP's stress for its cutoff.", "caveats": ["The real crystal is a cubic spinel that is mostly inverse, with Mg and Fe mixed on the octahedral sites. This is an ordered model of the wholly inverse one, in Imma, whose a and b axes lie at 45° to the cube's."]}, "notes": ["Our DFT code strained the relaxed crystal, in r²SCAN+rVV10."], "structure": {"cell": {"a": 5.876, "b": 5.91, "c": 8.308}, "sites": [["Mg", "4a", 0, 0, 0], ["Fe", "4c", 0.25, 0.25, 0.25], ["Fe", "4e", 0, 0.25, 0.6205], ["O", "8h", 0, 0.0125, 0.2492], ["O", "8i", 0.2414, 0.25, 0.0125]], "relaxed_in": "r²SCAN+rVV10", "starting_structure": "a guess, made by putting its elements into the structure of NiFe2O4 from the Materials Project"}, "values": {"bulk_modulus_in_GPa": 187, "shear_modulus_in_GPa": 82, "Young's_modulus_in_GPa": 215}, "notes_on_the_results": {"notes": ["Elastic constants in GPa (atoms relaxed under strains of about 1%, x along a and y in the plane of a and b): C₁₁ = 304, C₁₂ = 111, C₁₃ = 137, C₂₂ = 304, C₂₃ = 151, C₃₃ = 273, C₄₄ = 97.9, C₅₅ = 98.7, C₆₆ = 62.7.", "A polycrystal, by Hill's mean: bulk modulus 187 GPa, shear modulus 82.2 GPa, Young's modulus 215 GPa, Poisson's ratio 0.31."]}, "run_times": {"this_calculation": ["Our DFT code, r²SCAN+rVV10 relaxation in a fixed cell for the elastic constants, 7 runs (14 atoms, 7×7×7 k-mesh, spin-polarised): from 8 s (1 step) to 1.7 min (4 steps) on 16 vCPUs, summing to 6.4 min."]}}